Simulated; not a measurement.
{"material": "amorphous SiO₂/largely crystalline HfO₂ with an oxide layer of 75% Lu and 25% Dy", "family": "dipole layers between amorphous silica and largely crystalline hafnia", "design": {"dopant": "Dy", "codopant": "Lu", "share": 75}, "added_cations_1e14_per_cm2": {"Dy": 1.81, "Lu": 5.44}, "method": "Learned potentials made this structure. NEP89 quenched the two films, and PET-MAD relaxed them, and then, with every mass set to 25 u, melted the middle of the stack at 5000 K, held it at 3200 K for 4.5 ps, cooled it to 1400 K in 9 ps and then to 100 K, and relaxed it. r²SCAN in our DFT code at 500 eV (PAW, Γ point, dipole correction) then relaxed it for up to 12 steps, towards 0.12 eV/Å. Atoms tagged 0 stayed where the potentials put them, and those tagged 2 moved as one body. The undoped stacks' and crystalline oxides' values were calculated beforehand in our DFT code, with the same PAW files. A threshold shift is the vacuum step of a blank, which is the same stack with a layer of HfO₂, less this stack's. The learned potential is poor for open 4f shells, so it melted Y in place of Dy, and only the DFT relaxation tells the two apart. There Dy is trivalent, with its 4f electrons held in the core, so their levels are left out of the gap.", "check_against_measurements": "This method missed its check: for six elements, differences between mean shifts were 0.32 V off, where 0.25 was allowed and predicting no change gives 0.44. That supports a large change's direction, and not its size. The other quantities are unchecked. Measured with Dy alone, in other stacks: about −0.25 V from a 1 nm cap, of which an unknown share reached the interface (Van Elshocht et al., Journal of Vacuum Science and Technology B 27, 209, 2009). No measured shift was compared for Lu.", "limits": "There is no silicon channel, gate metal or fixed charge, and the layer was put at the interface by hand. The potentials have no explicit long-range electrostatics. PET-MAD's energies favour large dipoles more than r²SCAN's do, so it probably exaggerates differences between layers. The slab's free faces can set its gap. The melt's height is fixed by an assumed volume for each oxide, which the added thickness mostly repeats.", "note": "This is one small glass. Its step scatters from glass to glass by 0.6 to 1.2 V, depending on the layer, so only the mean of many is a prediction. A state's shares are as our DFT code divides it among the atoms, and another division would give other shares.", "caution": "Some of these results are doubtful; see the notes after them.", "zero_of_the_shifts": "The blank only adds HfO₂ to HfO₂, which should shift nothing, yet its vacuum step lies 0.26 ± 0.05 V from that of the stack with no layer, for an unknown cause. So the zero of these shifts is unsure by about that much, and those from the blank were mostly more negative than the measured ones.", "threshold_shift_of_all_cells_V": {"mean": -0.384, "standard_error": 0.072, "cells": 127, "mean_from_the_stack_with_no_layer": -0.117}, "r2SCAN": {"vacuum_step_hafnia_less_silica_eV": -3.069, "slab_gap_eV": 3.314, "highest_filled_state_shares": {"O": 0.95, "Si": 0.03, "Hf": 0.0, "Dy": 0.02, "Lu": 0.0}, "lowest_empty_state_shares": {"O": 0.39, "Si": 0.0, "Hf": 0.61, "Dy": 0.0, "Lu": 0.0}, "threshold_shift_V": 1.792, "largest_force_left_eV_per_angstrom": 0.06, "dopants": {"Dy": {"effective_coordination_number": 5.42, "oxygen_bond_angstrom": 2.302, "share_of_its_oxygens_on_Si": 0.67, "share_of_its_oxygens_on_Hf": 0.42}, "Lu": {"effective_coordination_number": 5.4, "oxygen_bond_angstrom": 2.243, "share_of_its_oxygens_on_Si": 0.59, "share_of_its_oxygens_on_Hf": 0.52}}, "Si_O_Si_bridges": 39, "oxygens_on_one_Si": 18, "O_O_bonds": 0}, "structure_from_the_learned_potentials": {"cell_angstrom": [10.5, 10.5, 29.0], "elements": "O O O O O O Si O Si Si Si O O O O O Si Si Si O O O O O O Si Si Si O O O Si O O O O Si O O O O Si O O O O Si Si O O Si Si O O Si O O O O O Si Si Si Si O O O Si O O O Si O O Hf O O Hf Hf Hf O O O Hf O O O O Hf O O O Hf O O Hf O O O O Hf O Hf O O Hf O O O O O O Hf Hf Hf O Hf Hf O O O Hf Hf O Hf O O O Hf O Hf O O O O O O O O Hf Hf O O Hf Dy O O O Lu O O Lu O Dy O Lu O Lu O O O Lu O Lu", "tags": "01000110010010111010110110011101111010000110111101110000110000011010101022221112112112212212212122211122122221112211111112221112121121212122221111111111111111111111", "positions_angstrom": [[2.609, 7.785, 8.154], [8.121, 5.261, 11.265], [5.663, 5.964, 8.371], [4.306, 8.141, 6.206], [8.296, 1.01, 6.042], [6.457, 7.371, 11.749], [9.285, 9.258, 11.961], [8.242, 5.737, 7.366], [5.286, 4.387, 8.305], [9.94, 5.36, 14.152], [10.488, 8.053, 6.32], [6.395, 3.799, 7.296], [4.081, 1.441, 9.316], [2.153, 3.563, 5.586], [8.854, 2.84, 11.764], [1.822, 8.805, 14.878], [4.138, 2.114, 13.057], [8.825, 5.439, 5.88], [1.3, 8.176, 9.044], [3.838, 4.085, 7.643], [6.063, 0.153, 10.505], [5.627, 1.54, 12.902], [0.274, 1.742, 5.876], [7.821, 9.786, 12.422], [3.863, 4.964, 15.999], [6.728, 1.001, 6.373], [0.624, 3.317, 6.12], [4.113, 5.073, 14.393], [7.811, 7.106, 9.524], [1.286, 9.816, 9.226], [6.477, 1.127, 8.001], [5.391, 0.479, 9.063], [5.429, 9.854, 18.124], [9.641, 10.302, 10.7], [10.34, 4.921, 12.631], [6.797, 8.0, 7.39], [0.853, 3.373, 9.267], [1.538, 8.068, 5.802], [9.853, 0.628, 8.07], [2.889, 5.972, 6.131], [6.051, 10.086, 5.949], [3.759, 2.846, 10.08], [0.621, 1.851, 9.806], [4.785, 4.361, 5.226], [2.954, 6.036, 13.83], [2.404, 3.61, 9.645], [7.164, 0.074, 15.118], [0.097, 0.365, 9.476], [9.567, 6.902, 5.582], [10.355, 4.33, 10.097], [6.984, 5.34, 14.93], [7.817, 6.839, 11.109], [9.976, 4.324, 5.55], [4.895, 9.647, 8.27], [7.15, 6.618, 8.183], [6.222, 2.207, 5.389], [5.11, 3.75, 9.779], [1.365, 7.581, 10.532], [7.487, 4.775, 5.117], [0.604, 3.731, 7.674], [3.409, 4.463, 6.109], [5.507, 8.925, 6.952], [6.265, 3.812, 5.675], [9.417, 4.292, 11.432], [7.979, 9.266, 15.679], [0.049, 7.833, 7.972], [0.336, 6.691, 14.449], [2.859, 7.511, 6.57], [4.209, 3.427, 14.096], [9.984, 9.557, 5.971], [9.132, 7.687, 11.596], [9.77, 0.587, 6.463], [8.874, 3.643, 21.869], [1.882, 8.894, 21.876], [7.125, 10.308, 22.354], [3.625, 1.248, 23.883], [8.526, 7.185, 18.786], [3.575, 0.641, 18.122], [1.837, 3.814, 19.555], [5.376, 2.395, 23.457], [3.159, 1.012, 13.661], [3.605, 2.698, 11.663], [3.63, 8.939, 23.834], [0.036, 0.774, 18.274], [0.301, 7.598, 19.827], [1.878, 6.172, 22.066], [7.128, 6.498, 23.879], [0.201, 2.39, 19.571], [7.126, 5.058, 22.353], [1.877, 3.644, 21.872], [8.926, 4.727, 18.09], [5.38, 3.641, 21.87], [3.626, 10.307, 22.358], [7.101, 9.803, 20.169], [8.876, 8.892, 21.873], [3.531, 9.819, 14.686], [0.128, 6.498, 23.881], [5.375, 0.92, 22.069], [7.127, 1.249, 23.879], [3.887, 0.924, 16.225], [7.116, 5.768, 18.224], [2.531, 2.278, 18.478], [8.876, 2.395, 23.454], [3.628, 3.69, 23.828], [0.114, 10.129, 20.209], [1.879, 7.643, 23.459], [1.877, 0.922, 22.068], [0.126, 1.25, 23.881], [3.628, 6.496, 23.879], [1.61, 5.163, 18.091], [6.953, 3.8, 15.481], [5.206, 1.892, 18.508], [0.127, 10.309, 22.357], [3.627, 5.058, 22.353], [9.011, 8.79, 19.821], [8.322, 5.734, 14.131], [5.486, 3.478, 19.774], [1.9, 8.812, 19.803], [7.098, 4.836, 20.159], [6.944, 6.347, 16.247], [3.647, 10.18, 20.169], [5.378, 7.644, 23.455], [1.877, 2.395, 23.457], [0.126, 8.94, 23.832], [5.137, 8.665, 19.771], [3.441, 7.636, 19.641], [5.741, 4.313, 17.975], [8.877, 0.919, 22.066], [10.42, 6.192, 18.397], [5.375, 8.892, 21.87], [7.091, 0.789, 18.528], [8.033, 1.113, 14.222], [5.378, 6.17, 22.064], [0.032, 4.854, 20.21], [7.124, 8.941, 23.829], [10.383, 0.67, 16.297], [7.127, 3.692, 23.831], [8.853, 10.077, 18.313], [0.124, 3.691, 23.828], [0.126, 5.059, 22.354], [8.877, 7.644, 23.458], [8.878, 6.171, 22.067], [7.216, 2.217, 20.001], [8.949, 3.406, 19.684], [1.676, 7.684, 12.696], [3.7, 8.85, 12.913], [8.748, 2.075, 18.018], [0.422, 7.503, 16.98], [10.24, 9.048, 15.373], [10.099, 4.149, 15.2], [6.825, 1.068, 16.433], [5.696, 9.205, 12.181], [3.69, 4.408, 20.19], [8.902, 2.48, 15.77], [5.92, 7.334, 18.522], [5.978, 8.304, 16.495], [5.626, 5.646, 14.083], [5.037, 2.997, 16.323], [5.776, 9.802, 14.601], [10.402, 9.263, 13.131], [3.978, 8.175, 16.065], [7.482, 1.359, 12.013], [1.792, 10.056, 18.182], [2.279, 6.785, 15.935]]}, "structure_after_r2SCAN": {"cell_angstrom": [10.5, 10.5, 29.0], "elements": "O O O O O O Si O Si Si Si O O O O O Si Si Si O O O O O O Si Si Si O O O Si O O O O Si O O O O Si O O O O Si Si O O Si Si O O Si O O O O O Si Si Si Si O O O Si O O O Si O O Hf O O Hf Hf Hf O O O Hf O O O O Hf O O O Hf O O Hf O O O O Hf O Hf O O Hf O O O O O O Hf Hf Hf O Hf Hf O O O Hf Hf O Hf O O O Hf O Hf O O O O O O O O Hf Hf O O Hf Dy O O O Lu O O Lu O Dy O Lu O Lu O O O Lu O Lu", "tags": "01000110010010111010110110011101111010000110111101110000110000011010101022221112112112212212212122211122122221112211111112221112121121212122221111111111111111111111", "positions_angstrom": [[2.609, 7.785, 8.154], [8.207, 5.256, 11.283], [5.663, 5.964, 8.371], [4.306, 8.141, 6.206], [8.296, 1.01, 6.042], [6.543, 7.34, 11.787], [9.355, 9.257, 11.917], [8.242, 5.737, 7.366], [5.286, 4.387, 8.305], [10.109, 5.426, 14.083], [10.488, 8.053, 6.32], [6.395, 3.799, 7.296], [4.101, 1.427, 9.341], [2.153, 3.563, 5.586], [9.004, 2.873, 11.853], [1.962, 8.861, 14.805], [4.259, 2.158, 12.989], [8.825, 5.439, 5.88], [1.3, 8.176, 9.029], [3.838, 4.085, 7.643], [6.139, 0.142, 10.46], [5.755, 1.619, 12.805], [0.274, 1.742, 5.876], [7.899, 9.775, 12.416], [4.059, 5.017, 15.928], [6.728, 1.001, 6.373], [0.624, 3.317, 6.12], [4.268, 5.105, 14.316], [7.815, 7.097, 9.526], [1.298, 9.814, 9.222], [6.477, 1.127, 8.001], [5.406, 0.472, 9.051], [5.609, 9.896, 17.982], [9.65, 10.348, 10.685], [10.504, 4.993, 12.565], [6.797, 8.0, 7.39], [0.889, 3.373, 9.248], [1.538, 8.068, 5.802], [9.853, 0.628, 8.07], [2.889, 5.972, 6.131], [6.051, 10.086, 5.949], [3.783, 2.854, 10.063], [0.67, 1.853, 9.791], [4.785, 4.361, 5.226], [3.102, 6.068, 13.773], [2.434, 3.62, 9.633], [7.301, 0.12, 14.994], [0.127, 0.381, 9.454], [9.567, 6.902, 5.582], [10.384, 4.329, 10.061], [7.153, 5.373, 14.813], [7.889, 6.825, 11.102], [9.976, 4.324, 5.55], [4.895, 9.647, 8.27], [7.15, 6.618, 8.183], [6.222, 2.207, 5.389], [5.142, 3.741, 9.774], [1.388, 7.586, 10.516], [7.487, 4.775, 5.117], [0.604, 3.731, 7.674], [3.409, 4.463, 6.109], [5.507, 8.925, 6.952], [6.265, 3.812, 5.675], [9.525, 4.319, 11.432], [8.109, 9.324, 15.584], [0.049, 7.833, 7.972], [0.492, 6.758, 14.402], [2.859, 7.511, 6.57], [4.346, 3.455, 14.05], [9.984, 9.557, 5.971], [9.2, 7.696, 11.544], [9.77, 0.587, 6.463], [9.058, 3.676, 21.718], [2.065, 8.927, 21.725], [7.309, 10.34, 22.204], [3.809, 1.281, 23.732], [8.708, 7.235, 18.658], [3.761, 0.699, 17.987], [2.041, 3.885, 19.384], [5.56, 2.428, 23.306], [3.285, 1.048, 13.589], [3.634, 2.758, 11.651], [3.814, 8.972, 23.683], [0.203, 0.83, 18.112], [0.479, 7.652, 19.719], [2.062, 6.205, 21.916], [7.311, 6.531, 23.728], [0.406, 2.463, 19.381], [7.31, 5.09, 22.202], [2.061, 3.677, 21.721], [9.104, 4.786, 17.957], [5.563, 3.674, 21.719], [3.81, 10.34, 22.207], [7.284, 9.863, 20.032], [9.06, 8.925, 21.722], [3.657, 9.863, 14.589], [0.312, 6.531, 23.73], [5.559, 0.953, 21.918], [7.311, 1.282, 23.728], [4.085, 0.969, 16.112], [7.296, 5.812, 18.09], [2.774, 2.375, 18.331], [9.059, 2.428, 23.303], [3.812, 3.723, 23.677], [0.289, 10.189, 20.065], [2.063, 7.676, 23.308], [2.061, 0.955, 21.917], [0.31, 1.283, 23.73], [3.812, 6.529, 23.728], [1.789, 5.235, 17.938], [7.153, 3.837, 15.368], [5.396, 1.916, 18.418], [0.31, 10.342, 22.206], [3.811, 5.09, 22.202], [9.189, 8.843, 19.669], [8.494, 5.809, 14.048], [5.677, 3.522, 19.629], [2.07, 8.873, 19.634], [7.281, 4.885, 20.027], [7.101, 6.38, 16.132], [3.815, 10.226, 20.036], [5.561, 7.677, 23.304], [2.061, 2.428, 23.306], [0.31, 8.973, 23.681], [5.313, 8.719, 19.618], [3.609, 7.711, 19.43], [5.936, 4.344, 17.847], [9.06, 0.952, 21.915], [10.591, 6.253, 18.281], [5.559, 8.925, 21.719], [7.276, 0.842, 18.38], [8.175, 1.152, 14.102], [5.561, 6.202, 21.913], [0.218, 4.906, 20.07], [7.308, 8.974, 23.678], [10.544, 0.72, 16.152], [7.311, 3.724, 23.68], [9.036, 10.119, 18.163], [0.308, 3.724, 23.677], [0.31, 5.092, 22.203], [9.061, 7.677, 23.307], [9.061, 6.204, 21.916], [7.418, 2.27, 19.859], [9.139, 3.457, 19.523], [1.817, 7.71, 12.625], [3.796, 8.872, 12.838], [8.928, 2.129, 17.869], [0.606, 7.594, 16.919], [10.387, 9.064, 15.256], [10.271, 4.221, 15.135], [6.982, 1.134, 16.306], [5.794, 9.196, 12.102], [3.882, 4.474, 20.058], [9.091, 2.509, 15.6], [6.129, 7.382, 18.424], [6.139, 8.34, 16.361], [5.784, 5.649, 13.985], [5.23, 3.03, 16.194], [5.907, 9.85, 14.502], [10.51, 9.274, 13.051], [4.134, 8.225, 15.971], [7.62, 1.363, 11.898], [1.968, 10.142, 18.039], [2.455, 6.819, 15.858]]}, "notes_on_the_results": {"known_limit": "Where our DFT code holds a lanthanide's 4f shell in the core, it uses pslibrary's PAW files with an added f projector. That projector was set by agreement with VASP, so a repeat in VASP isn't wholly independent. "}, "run_times": ["melt and quench of 2 cells with the learned potential PET-MAD, 64 runs (164 atoms): 2,667 to 5,602 s each on 4 vCPUs (AMD EPYC, Intel Xeon).", "r²SCAN relaxation in our DFT code, 127 runs (164 atoms): 112 to 2,844 s each on 16 vCPUs (AMD EPYC, Intel Xeon).", "HSE06 single point in our DFT code, 4 runs (164 atoms): 563 to 2,771 s each on 16 vCPUs (AMD EPYC, Intel Xeon)."]}